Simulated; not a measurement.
{"formula": "Ta12MoO33", "space_group": "C2", "property": "Pockels effect", "method": {"name": "r²SCAN perturbation theory for χ⁽²⁾, the Raman tensors, the Born charges and the vibrations at Γ, in a clamped cell at 0 K and at low optical frequency", "program": "The DFT code, with our own scripts for combining those by Veithen, Gonze and Ghosez's formula", "known_error": "In our tests on ten bulk crystals with gaps over 1.5 eV in r²SCAN, a main entry was typically 16% from the measured one and 0.6 to 1.3 times it, but three or four times off against films of AlN and GaN, and other entries were rougher."}, "notes": ["r is in Voigt's notation, with x along a, y along b and z normal to both. Symmetry gives the entries that aren't listed, and all change sign in the inverted crystal.", "Each largest value is over all polarisations of the light and directions of the field. The field's sense, which isn't given, is the one that makes r positive, and its parts' signs follow that.", "A field E changes the refractive index n by −n³rE/2.", "The electrons' and the ions' parts are given for the six largest entries only.", "The values leave out spin–orbit coupling.", "The remaining notes are on the crystal's structure and ground state.", "The gap in r²SCAN is typically 20 to 30% too narrow, by our tests."], "values": {"largest_r_pm_per_V": 0.27, "largest_n3r_pm_per_V": 2.62, "largest_n3r_over_the_permittivity_along_the_field_pm_per_V": 0.08, "of_the_largest_r": {"light_polarised": "at θ = 33° from z and φ = 92° from x", "field": "at θ = 76° from z and φ = 122° from x", "electrons_part_pm_per_V": 0.11, "ions_part_pm_per_V": 0.16, "clamped_permittivity_along_the_field": 35.3, "vibrations_that_give_most": [{"frequency_cm-1": 224, "part_pm_per_V": 0.35, "kinetic_energy": "81% on O and 19% on Ta"}]}, "of_the_largest_n3r_over_the_permittivity": {"light_polarised": "at θ = 40° from z and φ = 97° from x", "field": "at θ = 64° from z and φ = 149° from x", "refractive_index": 2.132, "r_pm_per_V": 0.24, "electrons_part_pm_per_V": 0.09, "ions_part_pm_per_V": 0.15, "clamped_permittivity_along_the_field": 28.5}, "r_pm_per_V": {"r32": -0.25, "r12": 0.22, "r41": 0.15, "r22": -0.15, "r63": 0.15, "r43": -0.06, "r61": 0.01, "r52": -0.01}, "electrons_parts_pm_per_V": {"r32": -0.13, "r12": 0.13, "r41": 0.02, "r22": 0.0, "r63": 0.02, "r43": -0.13}, "ions_parts_pm_per_V": {"r32": -0.13, "r12": 0.09, "r41": 0.13, "r22": -0.15, "r63": 0.13, "r43": 0.07}, "refractive_indices_for_light_polarised": {"along b": 2.108, "at θ = 68° from z and φ = 180° from x": 2.127, "at θ = 22° from z and φ = 0° from x": 2.154}}, "structure": {"cell": {"a": 22.381, "b": 3.821, "c": 17.799, "beta": 123.43}, "sites": [["Ta", "4c", 0.035, 0.0015, 0.2862], ["Ta", "4c", 0.0831, 0, 0.6192], ["Ta", "4c", 0.1305, 0.504, 0.2322], ["Ta", "4c", 0.1337, 0.9953, 0.955], ["Ta", "4c", 0.2016, 0.0007, 0.5263], ["Ta", "4c", 0.2474, 0.4982, 0.1372], ["Mo", "2a", 0, 0.2481, 0], ["O", "2b", 0, -0.0002, 0.5], ["O", "4c", 0.0241, 0.0008, 0.6738], ["O", "4c", 0.0337, 0.5005, 0.0982], ["O", "4c", 0.049, -0.0001, 0.8442], ["O", "4c", 0.0504, 0.5015, 0.2696], ["O", "4c", 0.0719, 0.999, 0.0135], ["O", "4c", 0.0898, 0.5, 0.6311], ["O", "4c", 0.1058, 0.002, 0.2307], ["O", "4c", 0.1225, 0.0011, 0.4029], ["O", "4c", 0.1472, 0.0004, 0.5739], ["O", "4c", 0.1492, 0.4976, 0.9905], ["O", "4c", 0.1751, -0.0009, 0.7498], ["O", "4c", 0.1786, 0.4992, 0.1748], ["O", "4c", 0.1969, -0.0015, 0.9183], ["O", "4c", 0.2074, 0.501, 0.3491], ["O", "4c", 0.2218, 0.5008, 0.5189], ["O", "4c", 0.2233, -0.0019, 0.1013]], "relaxed_in": "r²SCAN", "starting_structure": "a calculated one from the Materials Project"}, "ground_state": {"method": "r²SCAN", "program": "dft", "energy_above_hull_meV_per_atom": 0, "magnetic_order": "none"}, "notes_on_the_results": {"notes": ["The electrons' response keeps r²SCAN's own gap, which is about 2.8 eV on its k-mesh, though a mesh can miss the band edges. The cell is clamped, as above its acoustic resonances, so the part that a piezoelectric strain adds is left out.", "An assumed error of 0.06 eV/Å² in the force constants could change the largest r by about 0.04 pm/V.", "The product n³r is largest for about the same light and field as r.", "An assumed error of 0.06 eV/Å² in the force constants could change the r in the largest n³r over the permittivity by about 0.04 pm/V."]}, "run_times": {"this_property": ["r²SCAN DFPT Raman tensors and χ⁽²⁾ with their ground state (46 atoms, 16 k-points, 128-point k-mesh for the density and further k-points of its own for the field's response): 17 min on 16 vCPUs (AMD EPYC).", "r²SCAN DFPT Γ-point phonons, permittivity and Born charges with their ground state (46 atoms, 24 k-points, further k-points of its own for the field's response): 5.3 min on 16 vCPUs (AMD EPYC).", "Together these used 5.9 vCPU-hours."]}}